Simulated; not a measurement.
{"formula": "Na3Ba(O2)4", "space_group": "I4/mmm", "property": "magnetic ground state among collinear orders", "method": {"name": "r²SCAN", "program": "dft", "known_error": "On oxides and halides that come out as metals without a U in our tests, it told rightly whether a magnet has a net moment or is an antiferromagnet in 25 of 44, and gave moments to 32 of 38 that have no magnetic order. Its competing phases and elements may have used any of our builds. Put on one zero, their energies agreed within 0.13 meV per atom in nine of ten, but about one magnetic run in fifty ended in another state."}, "notes": ["The moments are spins alone, and a site's is that within a sphere whose radius is about 0.4 of its atom's shortest bond.", "r²SCAN can give a metal moments that are too large, or that the real one lacks, and can choose the wrong order."], "caution": "Some of these results are doubtful; see the notes after them.", "values": {"magnetic_order": "ferromagnetic", "kind_of_order_is_decided_in_this_method": true, "net_moment_μB_per_formula_unit": 3.0, "magnetisation_T": 0.21, "site_moments_μB": {"O": 0.27}, "spin_polarisation_at_fermi_level_percent": -100, "whole_band_gap_of_the_insulating_spin_eV": 3.63, "list_of_orders": [{"order": "parallel spins", "energy_meV_per_magnetic_atom": 0}, {"order": "spins opposed in all of the O–O pairs at 2.80 Å, none at 3.04 Å and all at 4.13 Å", "energy_meV_per_magnetic_atom": 7.9}, {"order": "parallel spins (0.3 μB on only half of the O)", "energy_meV_per_magnetic_atom": 19.3}, {"order": "spins opposed in none of the O–O pairs at 2.80 Å, half at 3.04 Å and half at 4.13 Å", "energy_meV_per_magnetic_atom": 32}]}, "structure": {"cell": {"a": 6.369, "c": 8.315}, "sites": [["Na", "2a", 0, 0, 0], ["Na", "4d", 0, 0.5, 0.25], ["Ba", "2b", 0, 0, 0.5], ["O", "16m", 0.2388, 0.2388, 0.1683]], "relaxed_in": "r²SCAN", "starting_structure": "a calculated one from the Alexandria database"}, "ground_state": {"method": "r²SCAN", "program": "dft", "energy_above_hull_meV_per_atom": 49}, "notes_on_the_results": {"notes": ["By their coarse meshes of k-points, the list's energies can be several meV off.", "The polarisation is averaged over about 0.1 eV, and is negative since it favours the minority spin.", "This is the lowest state found from eight collinear starts. The list's distances and energies, per O, are from rougher runs with fewer k-points, on the structure relaxed from parallel spins. With the two compared states relaxed and with the full k-points, the best other state lies 7.6 meV per O higher. The list leaves out further states, from +35 up.", "It is a half-metal, with its gap in the majority spin. The crystal's O₂ or O₃ groups have unpaired electrons, which r²SCAN spreads into a band. The superoxides of K, Rb and Cs are really insulators (Kováčik et al., 2012, arXiv:1206.1423), and this crystal may well be one too."]}}